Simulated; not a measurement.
{"material": "amorphous Ge₃₈Sb₁₉Se₄₃", "nominal_atomic_percent": {"Ge": 38.0, "Sb": 19.0, "Se": 43.0}, "how_its_cells_were_made": "A learned potential (a NEP) cooled 6 melts of about 100 atoms (starting temperature 1200 K) at 0.7 K/ps, under 0.3 GPa, and another, PET-MAD, annealed them. VASP, in r²SCAN+rVV10 without spin, then relaxed each glass's atoms and volume at 0 K. The melts were cooled under a load, which was chosen to bring six trial glasses near their measured densities. So fast a quench leaves more disorder than a real glass has, and the composition may really crystallise or unmix.", "cell": "Number 3 of 6. One cell's values scatter about the glass's.", "atoms_in_the_cell": {"Ge": 37, "Sb": 18, "Se": 42}, "structure": {"method": "A learned potential's quench, last relaxed in r²SCAN+rVV10 by our DFT code.", "cubic_cell_side_angstrom": 13.95, "positions_angstrom": {"Ge": [[11.37, 8.87, 3.47], [13.28, 2.66, 12.27], [5.94, 7.32, 10.46], [8.32, 10.47, 7.46], [1.92, 2.03, 3.61], [11.88, 1.86, 8.88], [13.06, 13.54, 1.92], [0.21, 6.85, 12.35], [10.84, 5.97, 10.25], [12.26, 10.41, 7.03], [2.03, 6.68, 8.13], [0.52, 7.79, 2.44], [4.41, 0.64, 10.87], [3.4, 3.46, 13.5], [9.13, 1.15, 2.78], [3.45, 6.01, 0.37], [9.59, 3.68, 5.61], [10.31, 7.34, 13.79], [2.23, 1.8, 1.11], [2.49, 5.32, 4.56], [9.46, 2.31, 7.67], [7.57, 4.49, 9.82], [2.93, 13.22, 12.29], [3.8, 11.05, 11.77], [6.21, 5.81, 3.61], [8.97, 11.71, 10.95], [1.59, 10.19, 2.55], [7.9, 9.18, 2.32], [0.81, 13.05, 11.06], [2.58, 9.24, 12.84], [1.18, 11.86, 8.75], [1.61, 5.61, 10.64], [8.07, 4.15, 3.69], [10.97, 13.78, 5.1], [9.17, 10.11, 0.35], [5.64, 5.66, 7.21], [9.39, 12.69, 7.95]], "Sb": [[11.65, 9.43, 0.92], [3.13, 13.19, 0.98], [6.33, 13.04, 0.08], [11.51, 11.0, 10.46], [9.95, 4.29, 1.72], [2.37, 0.26, 7.33], [3.67, 10.79, 9.17], [3.93, 1.88, 5.46], [9.09, 12.61, 13.49], [6.42, 11.67, 5.34], [6.63, 1.28, 12.16], [12.45, 12.86, 12.48], [2.52, 12.18, 5.23], [4.85, 13.32, 8.52], [3.12, 2.98, 10.76], [8.19, 5.61, 13.81], [12.04, 12.8, 8.25], [13.17, 4.71, 6.89]], "Se": [[13.08, 2.18, 6.66], [5.83, 7.3, 5.32], [8.74, 0.38, 6.31], [0.29, 9.6, 8.11], [7.06, 1.99, 3.59], [4.49, 13.55, 4.09], [0.91, 5.97, 0.68], [9.13, 8.78, 12.27], [5.65, 4.84, 11.12], [12.55, 10.62, 4.62], [5.59, 2.63, 0.22], [6.63, 7.16, 1.56], [4.33, 10.41, 6.08], [13.79, 1.69, 0.7], [9.55, 12.83, 3.19], [12.67, 4.35, 9.54], [10.82, 5.61, 6.14], [0.42, 0.18, 4.0], [10.97, 2.18, 4.06], [6.07, 10.48, 2.99], [0.61, 4.07, 3.82], [8.57, 13.81, 9.88], [9.43, 4.12, 11.25], [7.16, 2.7, 8.34], [0.25, 9.27, 12.49], [7.38, 10.31, 9.68], [3.34, 7.07, 11.92], [4.25, 4.52, 3.08], [3.36, 9.16, 1.14], [2.9, 4.54, 6.79], [5.95, 10.81, 12.72], [0.74, 1.51, 10.48], [9.14, 8.57, 4.26], [10.38, 9.04, 7.56], [0.79, 11.93, 0.83], [4.41, 7.48, 8.42], [7.82, 6.58, 8.73], [12.49, 6.78, 3.45], [11.89, 5.9, 12.62], [11.38, 1.17, 11.78], [2.07, 7.59, 4.36], [9.49, 1.98, 0.61]]}}, "density": {"method": "The volume that VASP's r²SCAN+rVV10 gave after the learned potential's quench.", "known_error": "It was about 4% under the measured density in 32 chalcogenide glasses and films.", "g_per_cm3": 5.01}, "thermal_conductivity": {"method": "Calculated by the harmonic theory of Allen and Feldman, in r²SCAN+rVV10 without spin, by our plane-wave PAW DFT code. That relaxed the cell's atoms again at its volume, to 0.003 eV/Å, and found its force constants by perturbation theory, at 300 eV and Γ. They were interpolated to 4×4×4 wavevectors. The long-ranged forces of the Born charges are left out in this cell, where the filled and empty levels at that k-point, which may be a defect's, lie within 0.5 eV, and the levels there are smeared by 0.05 eV. A mode's diffusivity sums its couplings to the others by the heat flux, and we gave that sum's delta function a Gaussian's standard deviation of 0.41 meV, which is four spacings of the lower half of the modes. The modes have Bose–Einstein statistics, and the structure is frozen at every temperature. Anharmonicity, the long free paths of sound waves, any electrons' heat and a film's interfaces are left out.", "known_error": "It usually reads low, and it failed its check on changes. For about 35 chalcogenide glasses and films at room temperature, it gave a median of about 0.75 of the measured value, and 0.6 to 1.15 for eight in ten. Most bulk selenides read about 0.7, as did Ge₂Sb₂Te₅, the best-measured film, while one laboratory's films and two Te-rich glasses mostly read high. It followed the changes among bulk Ge–Ga–Se glasses, but among like tellurides it did worse than assuming none. Other temperatures are unchecked, and many such glasses soften or crystallise below 600 K.", "at_300_k_w_per_m_k": 0.172, "along_x_y_and_z_at_300_k_w_per_m_k": [0.161, 0.162, 0.193], "by_temperature_w_per_m_k": {"100 K": 0.156, "150 K": 0.165, "200 K": 0.169, "250 K": 0.171, "300 K": 0.172, "400 K": 0.173, "500 K": 0.173, "600 K": 0.173}}, "run_times": ["r²SCAN+rVV10 relaxation, perturbation theory and Allen–Feldman sums in our DFT code (97 atoms): 713 s on 16 vCPUs (AMD EPYC)."]}